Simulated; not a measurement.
{"formula": "Gd3NbO7", "space_group": "Cmcm", "property": "magnetic ordering temperature, exchange couplings and magnons", "method": {"name": "r²SCAN fit to collinear orders' energies, with a classical Monte Carlo", "program": "The DFT code and UppASD 6.0.2", "known_error": "Our tests had too few crystals with such spins to give its error."}, "notes": ["These values belong to the calculated collinear order, which may well not be the real one, and another order would have others.", "The couplings are from the energies of collinear orders, with the relaxed crystal held. 12 runs were made, in cells of up to 44 atoms. The k-meshes have 27 to 36 points.", "The model leaves out anisotropy, which can hold a collinear order against a small gain.", "The Curie–Weiss temperature is much rougher than an ordering temperature, and can have the wrong sign where couplings compete.", "A coupling's neighbours are the number of such pairs that an atom of its first site has, on average.", "With the same couplings, quantum spins S would have mean-field and Curie–Weiss temperatures (S + 1)/S times as large as these classical ones.", "The model leaves out the spins' dipolar energy, which matters where they order at a few kelvin.", "An element's sites are numbered as they come in the structure.", "The remaining notes are on the crystal's structure and ground state.", "A crystal with this formula and space group has been made, but this one began from another, predicted structure, and needn't have the same arrangement of atoms.", "The gap in r²SCAN is typically 20 to 30% too narrow, by our tests.", "r²SCAN can choose the wrong magnetic order, or give one to a crystal that really has none."], "caution": "Some of these results are doubtful; see the notes after them.", "structure": {"cell": {"a": 10.696, "b": 7.357, "c": 7.545}, "sites": [["Gd", "4a", 0, 0, 0], ["Gd", "8g", 0.2278, 0.292, 0.25], ["Nb", "4b", 0, 0.5, 0], ["O", "4c", 0, 0.4233, 0.25], ["O", "8g", 0.1317, 0.0226, 0.25], ["O", "16h", 0.1281, 0.3093, 0.5361]], "relaxed_in": "r²SCAN", "starting_structure": "a calculated one from the Alexandria database"}, "values": {"curie_temperature_K": null, "mean_field_temperature_K": null, "curie_weiss_temperature_K": -14, "model_keeps_the_order": false, "magnon_bandwidth_meV": null, "mean_spins_with_what_they_induce_μB": {"Gd1": 7.0, "Gd2": 7.0}, "chief_couplings": [{"pair": "Gd2–Gd2", "distance_Å": 3.71, "neighbours": 2, "spins": "parallel", "J_meV": -0.23}, {"pair": "Gd2–Gd2", "distance_Å": 3.85, "neighbours": 2, "spins": "parallel", "J_meV": -0.28}, {"pair": "Gd2–Gd2", "distance_Å": 4.86, "neighbours": 2, "spins": "parallel", "J_meV": -0.02}, {"pair": "Gd2–Gd2", "distance_Å": 4.87, "neighbours": 1, "spins": "parallel", "J_meV": -0.04}, {"pair": "Gd1–Gd2", "distance_Å": 3.76, "neighbours": 4, "spins": "opposed", "J_meV": -0.49}, {"pair": "Gd1–Gd2", "distance_Å": 3.79, "neighbours": 4, "spins": "opposed", "J_meV": -0.44}, {"pair": "Gd1–Gd1", "distance_Å": 3.77, "neighbours": 2, "spins": "parallel", "J_meV": -0.67}]}, "ground_state": {"method": "r²SCAN", "program": "dft", "energy_above_hull_meV_per_atom": 16, "magnetic_order": "ferrimagnetic", "kind_of_order_is_decided_in_this_method": false}, "notes_on_the_results": {"notes": ["They are fitted to E = −Σ J e·e over pairs of unit vectors, so a positive J favours parallel spins. There are 7 couplings, out to 4.9 Å, which take in those of longer bonds. The fit misses the energies by 0.01 meV per spin, where those energies span 2.5 meV per spin.", "All of one atom's couplings add up to: Gd1 +2.39, Gd2 +0.79 meV. In such a sum each counts as positive where it favours this order. In the model, parallel spins lie 2.5 meV per spin above this order, with the structure held.", "Cooled in UppASD, the model ends in a spiral or canted state, 0.06 meV per spin below this order. That gain is 8.5% of the cooled state's energy. In that state the Gd1–Gd2 pairs at 3.76 Å that are opposed in this order have a mean cosine of −0.62, and the Gd2–Gd2 pairs at 3.85 Å that are parallel in this order have a mean cosine of −0.24.", "In a classical Monte Carlo (UppASD) the cooled state orders at 2.4 K, against 6.4 K in mean field. Since that state isn't the collinear order that was calculated, neither of its temperatures is given as a value. In a ferrimagnet the Curie–Weiss temperature describes only the susceptibility far above the transition, and says little about the transition itself.", "The remaining notes are on the crystal's structure and ground state.", "The crystal lies 16 meV per atom above another structure of this formula, one from the Materials Project in space group C222_1.", "The magnetic order is undecided, since the lowest states are too close to rank with confidence.", "The gap depends on the order: in r²SCAN and on the same k-points, another state, with opposed spins and no net moment, has a gap that is 0.24 eV wider."]}, "run_times": {"this_property": ["r²SCAN single point, 5 runs (22 atoms, 36 k-points, spin-polarised): 27 to 54 s each on 4 vCPUs (AMD EPYC), summing to 3.5 min.", "r²SCAN single point, 7 runs (spin-polarised): from 17 s (22 atoms, 36 k-points) to 40 s (44 atoms, 3×3×3 k-mesh) on 16 vCPUs (AMD EPYC), summing to 3.2 min.", "UppASD, classical Heisenberg Monte Carlo temperature scan with the model's ground state (6 spins and 32 couplings per cell, supercells of some thousands of spins): 16 s on 16 vCPUs (Intel Xeon).", "Together these used 69 vCPU-minutes."]}}